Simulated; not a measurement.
{"formula": "CuFeO2", "space_group": "P6_3/mmc", "property": "surface energy and band edges", "of": {"face": "(1 0 -1 1)", "termination": "half a plane of Fe, with O at 0.66 Å beneath it as cut"}, "method": {"name": "r²SCAN+U (U = 2.5 eV on Fe) on a slab", "program": "dft"}, "notes": ["The cut leaves half of one plane on each side, and a face that ends in a whole plane can have very different values.", "The cut breaks 14.0 Fe–O (2.03 to 2.04 Å) bonds per nm², for the two new faces together.", "With a U, the d or f electrons at a face may have several states, and no other was sought.", "The slab is bare and stoichiometric. A learned potential (PET-OMat) chose its cut and starting positions, from which r²SCAN+U relaxed it, with its middle held.", "The remaining notes are on the crystal's structure and ground state.", "r²SCAN binds monovalent Cu in oxides too weakly against divalent Cu and the metal, by about 0.1 eV for each Cu atom in our test against measurement. So it makes Cu₂O unstable against CuO and Cu, though the real one is stable.", "In our tests on oxides, the gap in r²SCAN with a U missed measured ones by 0.5 eV on average, and was about as often too wide as too narrow.", "r²SCAN+U can choose the wrong magnetic order, or give one to a crystal that really has none."], "caution": "Some of these results are doubtful; see the notes after them.", "values": {"surface_energy_J_per_m2": null, "ionisation_energy_eV": null, "electron_affinity_eV": null}, "structure": {"cell": {"a": 3.04, "c": 11.422}, "sites": [["Cu", "2c", "1/3", "2/3", 0.25], ["Fe", "2a", 0, 0, 0], ["O", "4f", "1/3", "2/3", 0.0901]], "relaxed_in": "r²SCAN+U (U = 2.5 eV on Fe)", "starting_structure": "a measured one from the Crystallography Open Database", "slab": {"atoms": 192, "thickness_A": 15.4, "surface_cell": {"a": 11.82, "b": 12.17, "gamma": 97.3}}}, "ground_state": {"method": "r²SCAN+U", "program": "dft", "energy_above_hull_meV_per_atom": 12, "magnetic_order": "antiferromagnetic"}, "notes_on_the_results": {"notes": ["The slab, or the cell that it's set against, may not have kept the crystal's state of spins and orbitals, since the slab has under a quarter of that cell's gap. So its figures are unreliable, and none is given as a value.", "The remaining notes are on the crystal's structure and ground state.", "In its magnetic order, a distortion strains the crystal by up to 0.2%, which is averaged out in the structure that is given."], "on_the_method": {"known_error": "None applies, since it gives no value."}}, "run_times": {"this_property": ["The learned potential PET-OMat, first guess at the structure, which DFT may not use (32 atoms): 9 s on 4 vCPUs (AMD EPYC).", "The learned potential PET-OMat, screening and relaxations of candidate slabs, 6 runs: from 9 s (at most 96 atoms) to 4.5 min (at most 170 atoms, 5 faces) on 16 vCPUs, summing to 11 min.", "r²SCAN+U relaxation in a fixed cell, 7 runs (spin-polarised, cell with vacuum): from 53 s (32 atoms, 12 k-points, 5 steps) to 36 min (128 atoms, 12 k-points, 6 steps) on 16 vCPUs, summing to 65 min.", "r²SCAN+U relaxation in a fixed cell, 3 runs (spin-polarised, cell with vacuum): from 20 min (192 atoms, 12 k-points, 6 steps) to 27 min (192 atoms, 16 k-points, 5 steps) on 32 vCPUs (Intel Xeon), summing to 68 min.", "r²SCAN+U single point, 12 runs (spin-polarised): from 31 s (32 atoms, 12 k-points, cell with vacuum) to 54 min (128 atoms, 30 k-points, cell with vacuum) on 16 vCPUs (Intel Xeon), summing to 2.0 h.", "r²SCAN+U single point, 2 runs (192 atoms, spin-polarised, cell with vacuum): 32 min (30 k-points) and 43 min (25 k-points) on 32 vCPUs (Intel Xeon).", "r²SCAN+U single point with band energies, 2 runs (spin-polarised, cell with vacuum): 4.0 min (64 atoms, 30 k-points, bands at 23 k-points) and 13 min (192 atoms, 9 k-points, bands at 12 k-points) on 16 vCPUs.", "r²SCAN+U single point with band energies (32 atoms, 24 k-points, bands at 1 k-point, spin-polarised): 62 s on 4 vCPUs (Intel Xeon).", "HSE06 single point with band energies (32 atoms, 24 k-points, bands at 4 k-points, spin-polarised): 96 s on 32 vCPUs (AMD EPYC).", "HSE06 single point, 2 runs (spin-polarised, cell with vacuum): 4.1 min (32 atoms, 12 k-points) and 27 min (128 atoms, 4 k-points) on 16 vCPUs (Intel Xeon).", "Together these used 143 vCPU-hours.", "These runs were for 4 cuts of its faces together."]}}